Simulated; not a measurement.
{"formula": "K3Ac2BiO6", "space_group": "C2/m", "property": "refractive index and optical absorption", "method": {"name": "r²SCAN with spin–orbit coupling, by independent particles, with the shift that would give HSE06's gap without the coupling, and without excitons, local fields or phonons", "program": "dft", "known_error": "In our tests it missed 15 measured gaps of compounds of Tl, Pb or Bi by 0.4 eV on average, mostly too low, and eight refractive indices were 4% too high."}, "notes": ["Each transition is smeared by 0.1 eV, which limits how well an onset is placed.", "The remaining notes are on the crystal's structure and ground state.", "With spin–orbit coupling a gap in r²SCAN is usually too narrow, so it needn't be nearer the real one than the gap without."], "values": {"refractive_index_at_long_wavelengths": 2.01, "electronic_permittivity": 4.02, "refractive_index_at_589_nm": 2.08, "refractive_index_at_589_nm_by_polarisation": {"perpendicular to the ab plane": 1.98, "along a": 2.13, "along b": 2.13}, "birefringence_at_long_wavelengths": 0.132, "birefringence_at_589_nm": 0.151, "abbe_number": 18, "onset_of_direct_absorption_at_1_per_μm_eV": 4.06, "onset_above_band_gap_eV": 0.05, "onset_of_direct_absorption_at_10_per_μm_eV": 4.06, "direct_absorption_at_589_nm_per_μm": 0, "efficiency_of_an_ideal_solar_cell_0.5_μm_thick_by_direct_absorption_percent": 0.0}, "structure": {"cell": {"a": 6.506, "b": 11.276, "c": 6.623, "beta": 108.91}, "sites": [["K", "2a", 0, 0, 0], ["K", "4g", 0, 0.3417, 0], ["Bi", "2d", 0, 0.5, 0.5], ["Ac", "4h", 0, 0.1672, 0.5], ["O", "4i", 0.241, 0, 0.6991], ["O", "8j", 0.2284, 0.338, 0.7004]], "relaxed_in": "r²SCAN", "starting_structure": "a calculated one from the Alexandria database"}, "ground_state": {"method": "r²SCAN", "program": "dft", "energy_above_hull_meV_per_atom": 63, "magnetic_order": "none"}, "notes_on_the_results": {"notes": ["Every transition is moved up by 0.65 eV, which without the coupling would make the least direct gap 4.62 eV, as in HSE06. The coupling narrows r²SCAN's least direct gap by 0.56 eV, to 3.41 eV, which the shift makes 4.06 eV. It narrows r²SCAN's band gap by 0.61 eV, and the same change turns the 4.62 eV in HSE06 into 4.01 eV.", "Up to 11 eV, the mean ε₂, smoothed by 0.1 eV, has peaks of 4.1 at 4.1 eV, 6.0 at 5.4 eV, 4.3 at 6.5 eV and 4.1 at 7.2 eV.", "Without the coupling, by the same functional and shift, absorption would reach 1 per μm at 4.62 eV, which is at its band gap of 4.62 eV; the index at 589 nm would be 2.04; the Abbe number would be 22.8; a film's efficiency would be 0.0%.", "The remaining notes are on the crystal's structure and ground state.", "Without spin–orbit coupling, a wide gap in r²SCAN of an oxide of Bi is typically within about 10% of the measured edge of absorption."]}, "run_times": {"this_property": ["r²SCAN single point (12 atoms, 36 k-points): 12 s on 4 vCPUs (Intel Xeon).", "HSE06 single point with band energies (12 atoms, 3×3×3 k-mesh, bands at 8 k-points): 17 s on 16 vCPUs (Intel Xeon).", "r²SCAN+SOC single point with band energies (12 atoms, 36 k-points, with a search for the band edges over many further k-points): 3.9 min on 16 vCPUs (Intel Xeon).", "r²SCAN+SOC single point with independent-particle optics (12 atoms, 4×4×4 k-mesh, 12×12×12 k-mesh for the optics, 140 empty bands): 24 min on 32 vCPUs (Intel Xeon).", "r²SCAN single point with independent-particle optics (12 atoms, 4×4×4 k-mesh, 12×12×12 k-mesh for the optics, 70 empty bands): 3.4 min on 16 vCPUs (Intel Xeon).", "r²SCAN single point with independent-particle optics (12 atoms, 80 k-points, 70 empty bands, k·p interpolation between the k-points): 11 min on 4 vCPUs (Intel Xeon).", "Together these used 16 vCPU-hours."]}}